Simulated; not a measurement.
{"formula": "Ba4SnSb4", "space_group": "P4_2/nmc", "property": "refractive index and optical absorption", "method": {"name": "r²SCAN+rVV10 by independent particles, moved to HSE06's gap, without excitons, local fields, phonons or spin–orbit coupling", "program": "dft", "known_error": "Our tests don't cover a spectrum that fails its checks."}, "notes": ["The remaining notes are on the crystal's structure and ground state.", "With spin–orbit coupling a gap in r²SCAN+rVV10 is usually too narrow, so it needn't be nearer the real one than the gap without."], "caution": "Some of these results are doubtful; see the notes after them.", "values": {"refractive_index_at_589_nm": null, "onset_of_direct_absorption_at_1_per_μm_eV": null}, "structure": {"origin_choice": 2, "cell": {"a": 10.052, "c": 7.316}, "sites": [["Ba", "8g", 0.25, 0.0156, 0.5587], ["Sn", "2a", 0.75, 0.25, 0.75], ["Sb", "8g", 0.25, 0.5144, 0.0378]], "relaxed_in": "r²SCAN+rVV10", "starting_structure": "a calculated one from the Alexandria database"}, "ground_state": {"method": "r²SCAN+rVV10", "program": "dft", "energy_above_hull_meV_per_atom": 16, "magnetic_order": "none"}, "notes_on_the_results": {"notes": ["The unshifted direct gap is under 0.15 eV. The dipoles grow as one over that gap, and a shift doesn't shrink them, so the absorption near the edge can be far too high. So none of the figures in these notes is given as a value.", "Optical spectrum by independent particles, in the DFT code with r²SCAN+rVV10, without excitons, local fields, phonons or spin–orbit coupling. Every transition is moved up by 0.27 eV, which makes the least direct gap 0.39 eV, as in HSE06. That is also its band gap.", "The transition across r²SCAN+rVV10's least direct gap, at Γ, is forbidden or nearly so: its Kane energy 2|p|²/m is under 0.01 eV. The first one at that point whose mean Kane energy is 1 eV or more lies 0.86 eV higher.", "Averaged over polarisations, absorption reaches 1 per μm (10⁴ cm⁻¹) at 0.95 eV, which is 0.56 eV above the band gap of 0.39 eV, and 10 per μm at 1.54 eV. At 589 nm (2.10 eV) it is 27 per μm. Direct absorption that is under 1 per μm, but can still matter in a thick piece, begins at the least direct gap of 0.39 eV.", "The polarisations' onsets lie close together: their spread, from where one reaches 1 per μm to where all do, is 0.07 eV.", "Up to 7 eV, the mean ε₂, smoothed by 0.1 eV, has peaks of 8.5 at 2.6 eV and 11 at 3.8 eV.", "With the ions held, the mean permittivity is 10.30 in the static limit, for a long-wave index of 3.21 and a birefringence of 0.068. At 589 nm the mean refractive index is 3.44 (3.42 across c and 3.49 along c), with a birefringence of 0.073. That photon's energy lies above the direct gap, so the index there is the real part of a complex one, and can change fast with the wavelength. The mean index doesn't rise from 656 nm to 486, where it is 3.62 and 3.22, so it has no Abbe number.", "Sunlight (AM1.5G) offers 67.0 mA/cm² above the band gap of 0.39 eV, of which a film 500 nm thick on a mirror, with no reflection at its front, absorbs 53.2. With only the radiative loss of a perfect absorber with that gap, the film's efficiency would be 7.1%.", "The shift exceeds the gap that it corrects, so the strength of the absorption near the edge is uncertain. If p, d or f levels of Sb form a band edge, spin–orbit coupling mixes them, which can brighten a weak or forbidden transition, though not one that parity forbids.", "The remaining notes are on the crystal's structure and ground state.", "In r²SCAN+rVV10, a gap as narrow as this crystal's is often half the real one, or less.", "Spin–orbit coupling takes the ground state's density of states at the Fermi level from 0.00 to 0.03 per eV per atom."]}, "run_times": {"this_property": ["HSE06 single point with band energies, 3 runs (18 atoms, 36 k-points): from 35 s (bands at 3 k-points) to 69 s (bands at 5 k-points) on 32 vCPUs (AMD EPYC), summing to 2.4 min.", "r²SCAN+rVV10 single point with independent-particle optics (18 atoms, 54 k-points, 163 empty bands, k·p interpolation between the k-points): 18 min on 16 vCPUs (AMD EPYC).", "r²SCAN+rVV10 single point with independent-particle optics (18 atoms, 54 k-points, 1 k-point for the optics, 66 empty bands): 80 s on 4 vCPUs (AMD EPYC).", "Together these used 6.1 vCPU-hours."]}}